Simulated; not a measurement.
{"formula": "Ba3Ag3In8", "space_group": "C2/m", "property": "orbital make-up of the electronic states", "method": {"name": "r²SCAN, with Löwdin's projections of the states", "program": "our DFT code", "known_error": "In our tests on 61 crystals, our DFT code and VASP agreed within 0.05 eV on a centre and 1 point on a share nine times in ten, but another choice of orbitals often changes a share by 10 to 60% of itself, and typically moves a centre by 0.1 eV, or by 0.3 for an early metal's d and 0.7 for a metal's p."}, "notes": ["Our DFT code projects the states on free atoms' orbitals, made orthogonal by Löwdin's method, and our own script averages over energy, so counts and shares are approximate.", "A shell's centre is the mean energy of the middle 80% of its filled states, over all its element's atoms, and its marks are the means around their 10% and 90% points. Its count includes its share of the bonds, so a formally empty shell has one too.", "Energies are from the Fermi level, and states are counted down to −12 eV, or −17 for Ba 5p, In 5s and In 5p. A shell may have gaps between its marks, so its centre is a mean and needn't be a level. Weight in a distant band can pull a mark far out, and the centre too.", "Densities of states are of both spins, and are converged to about 5%, except beside narrow peaks and in dips. Those at the Fermi level are averaged over about 0.1 eV, so beside a steep edge they take in its tail.", "The rest of the states lies in shells that aren't named, such as most elements' outer s, or in no orbital, as between the atoms. Most metals' empty p shells aren't projected on, so their neighbours' counts and shares take in part of that weight.", "The empty d shell of Ba is projected on for the shares, and not for the counts.", "The d shell of Ba is wide enough to take in part of the neighbours' states, so its weight at the Fermi level can be too high.", "These states are calculated without spin–orbit coupling, which would split Ba 5p and In 5p."], "structure": {"cell": {"a": 18.057, "b": 5.073, "c": 10.245, "beta": 124.09}, "sites": [["Ba", "2a", 0, 0, 0], ["Ba", "4i", 0.2878, 0, 0.2863], ["Ag", "2c", 0, 0, 0.5], ["Ag", "4i", 0.3484, 0, 0.9965], ["In", "4i", 0.1412, 0, 0.4327], ["In", "4i", 0.1427, 0, 0.8582], ["In", "4i", 0.3464, 0, 0.7156], ["In", "4i", 0.4961, 0, 0.3242]], "relaxed_in": "r²SCAN", "starting_structure": "a calculated one from the Alexandria database"}, "values": {"filled_shells": {"Ba 5p": {"electrons_per_atom": 5.9, "centre_eV": -13.83, "lower_mark_eV": -14.1, "upper_mark_eV": -13.2}, "Ag 4d": {"electrons_per_atom": 9.8, "centre_eV": -4.95, "lower_mark_eV": -5.5, "upper_mark_eV": -4.3}, "In 5s": {"electrons_per_atom": 1.3, "centre_eV": -5.29, "lower_mark_eV": -7.7, "upper_mark_eV": -1.8}, "In 5p": {"electrons_per_atom": 2.3, "centre_eV": -2.44, "lower_mark_eV": -7.1, "upper_mark_eV": -0.4}}, "states_at_the_fermi_level_per_eV_per_atom": 0.49, "mean_states_per_eV_per_atom_in_ranges_from_the_fermi_level": {"−1.5 to 0 eV": 0.49, "−0.3 to 0 eV": 0.47, "0 to 0.3 eV": 0.48, "0 to 1.5 eV": 0.43}, "shares_at_the_fermi_level_percent": {"In 5p": 57, "Ba 5d": 25, "In 5s": 8, "Ag 4d": 3, "the rest": 7}, "states_at_the_fermi_level_per_eV_per_atom_of_its_element": {"Ba 5d": 0.56, "Ag 4d": 0.062, "In 5s": 0.069, "In 5p": 0.49}}, "ground_state": {"method": "r²SCAN", "program": "our DFT code", "energy_above_hull_meV_per_atom": 79, "magnetic_order": "none"}, "notes_on_the_results": {"notes": ["Within 1.5 eV of the Fermi level the density of states, per eV and atom and averaged over about 0.1 eV, is highest (0.54) at −0.90 eV. Within 1.5 eV of the Fermi level it is lowest (0.38) at +1.10 eV.", "The remaining notes are on the crystal's structure and ground state.", "Another structure of this formula, one from Alexandria in space group Immm, lies 24 meV per atom below the crystal."]}, "run_times": {"this_property": ["Our DFT code, r²SCAN single point with density of states, 2 runs (14 atoms, 8×8×8 k-mesh, 15×15×15 k-mesh for the density of states): 7.6 to 9.4 min each on 16 vCPUs (Intel Xeon).", "Of these, the runs added for the analysis of the shells (methods run: r²SCAN) used 2.0 vCPU-hours.", "Of these, the runs added for the analysis of the Fermi level (methods run: r²SCAN) used 2.5 vCPU-hours.", "A calculation may also rest on runs that weren't added for it."]}}